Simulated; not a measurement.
{"step": "Al(CH3)3Cl* + NiCl* → Al(CH3)2Cl* + Ni(CH3)Cl*", "face": "Ni₂Al₃(10-11)", "about": "Part of a network of reactions for the thermal atomic layer deposition of Ni2Al3 on itself. The slab was cut from the crystal at rev-vdW-DF2's lattice (a = 4.023, c = 4.895 Å), and is 8.5 Å thick, with its lowest 56% of atoms held and Al outermost. In rev-vdW-DF2 it had the lowest surface energy of 27 endings of 9 low-index faces that aren't polar, each in its smallest cell, at chemical potentials midway between those of the film's equilibria with its two neighbouring solids. In rev-vdW-DF2's tests of this slab with Cl, CO and an adatom, a finer k-mesh than the energies' moved an energy of adsorption by up to 0.01 eV (0.9%), a wider cell (where the site was the same) by 0.01 eV (0.9%), and more held layers by 0.04 eV (2.9%), where the percentages are of those energies' mean size.", "method": "Plane-wave PAW DFT in our DFT code. rev-vdW-DF2 made the structures and vibrations, from starts that learned potentials proposed, and r²SCAN+rVV10, optB88-vdW and RPBE are single points on those structures. optB88-vdW is close kin to rev-vdW-DF2, so their agreement shows little, and RPBE has no dispersion, so it binds large fragments too weakly. A star marks what is adsorbed. Each fragment is alone in its cell on a clean face, where a film that grows is crowded and rough. Energies are electronic, with no zero-point energy unless they say so. The slab is Al60Ni30, with its lowest 50 atoms held, in a cell of 1.21 nm² by 27.5 Å, with a dipole correction. Its k-mesh is 2×2 shifted for structures and 3×3 for energies, which are extrapolated from a Gaussian smearing of 0.2 eV. Each energy had a search for lower electronic states. rev-vdW-DF2's also tested for a magnet, and the other methods have spin only where it found one. Wavenumbers are with the slab held still, so by the reduced mass the stretch of a bond to one of its atoms is too low, by up to about half where that atom is much the lighter. Reactants and products are each at their lowest found, and apart, from runs that aren't among those timed here. For a metal complex that any cycle doses, a whole silane, H2, O2, O3 and N2O, that is only among the forms in which it lands from the gas. Atoms count as bonded within 1.22 times the sum of their covalent radii plus 0.1 Å, and hollows of different stacking aren't told apart.", "search": "The learned potential PET-MAD began 18 scans and 40 guesses with the bonds half made, and refined the lowest, which it also tried at 24 other places. Another learned potential climbed from 32 copies of the lowest tops. A second search began from a low pose of Al(CH3)3Cl* that DFT had relaxed. DFT tried 2 of the lowest paths, and a lower one may exist. Moves between sites and conformers are taken to be faster than the step. One calculator jumped between all these structures, which is the likely cause of any warning on its trajectory's energy.", "known_errors": ["Against 15 barriers of small molecules on Ru, Rh, Ir and NiAl, derived from measurements (three are those of functionals that match molecular beams, one of them RPBE), the mean absolute error was 0.41 eV (46% of the mean size) in rev-vdW-DF2, 0.50 (55%) in r²SCAN+rVV10, 0.35 (39%) in optB88-vdW and 0.16 (18%) in RPBE. On average rev-vdW-DF2 put the 7 from the gas 0.56 eV (77%) too low, the 5 splittings on the surface 0.29 eV (31%) too low and the 3 recombinations 0.28 eV (22%) too high. In rev-vdW-DF2, 29 differences between them of over 0.2 eV (0.87 on average) were 58% off, and 86% had the right sign. So rev-vdW-DF2 missed our pass mark (0.2 eV and 25%, with differences under 50% off and 85% right in sign). RPBE met it. Trends between faces are barely tested. No measured case had a halogen, a precursor or a large ligand, or was on Mo or a silicide.", "In all 26 whole reactions that were checked against tabulated enthalpies (of metal halides, carbonyls and RuO₄), all four methods put the way from the gaseous precursor to the film too far uphill, by a mean 1.6 to 1.9 eV a molecule (47% to 57% of the mean size). Their spread doesn't show this error, and how it's shared among the steps is unknown.", "A random 162 steps were searched again on PET-MAD alone, about three times as hard and from another seed. In rev-vdW-DF2 its top was over 0.1 eV lower (about 14% of a typical barrier) in 24, and that much higher in 11. Only 10 of the lower ones were converged saddles that lead to the products, and those were at most 0.5 eV lower.", "As a test of the program alone, VASP made r²SCAN+rVV10 single points on the same structures for 1099 steps of smaller fragments without spin. Its barriers differed from our DFT code's by a mean 0.004 eV (0.6% of their mean size), and by at most 0.03."], "outcome": "On the lowest proposed path DFT couldn't converge this step's saddle, so the barrier is only an estimate, which may be too high or too low. The top is no stationary point: DFT relaxed it with its reacting coordinates held where PET-MAD's path was highest, and with springs on any other bond within the adsorbate that was about to part. ", "reaction_energy_eV": {"rev-vdW-DF2": -0.47, "r²SCAN+rVV10": -0.54, "optB88-vdW": -0.42, "RPBE": -0.3, "range": "0.24 eV, 55% of their mean size (0.12 eV without RPBE)", "signs": "agree"}, "in_rev-vdW-DF2": {"apart": {"Al(CH3)3Cl*": "C to 1 Al; Cl to 1 Al", "NiCl*": "Ni to 4 Al; Cl to 1 Al", "Al(CH3)2Cl*": "Al to 2 Al; C to 1 Al; Cl to 1 Al", "Ni(CH3)Cl*": "Ni to 4 Al; C to 1 Al; Cl to 1 Al"}, "at_the_top": {"bonds_to_the_slab_Å": {"Al1–Ni(s)": [2.56], "Al1–Al(s)": [2.61, 2.64, 2.75, 2.83], "C2–Al(s)": [2.23], "C6–Al(s)": [2.37], "C10–Al(s)": [2.3], "Cl14–Al(s)": [2.4], "Ni15–Al(s)": [2.28, 2.39, 2.42, 2.47], "Ni15–Ni(s)": [2.58], "Cl16–Al(s)": [2.35]}, "own_bonds_Å": {"C2–H5": 1.15, "Al1–C6": 2.09, "Al1–C10": 2.12, "Al1–Cl14": 2.38, "C2–Ni15": 2.21, "H5–Ni15": 1.76, "Ni15–Cl16": 2.3}, "bader_charge_e": -2.96, "bader_charges_e": {"Al1": 2.06, "C2": -0.7, "C6": -0.84, "C10": -0.85, "Cl14": -0.87, "Ni15": -1.12, "Cl16": -0.74}, "work_function_eV": {"clean": 3.87, "with_it": 3.89}, "d_band_centre_of_the_bonded_atoms_when_clean_eV": -2.2, "largest_move_of_a_slab_atom_Å": 0.32, "wavenumbers_cm-1": "63i 55 81 104 123 131 144 152 168 177 184 197 215 240 245 270 277 292 295 321 343 367 441 469 505 587 608 651 685 709 1185 1215 1239 1335 1363 1377 1387 1405 1471 2486 2856 2875 2906 2953 2966 3013 3025 3038"}}, "run_times": ["a search for a fragment's poses with the learned potential PET-MAD (104 atoms): 1,334 s on 16 vCPUs (Intel Xeon).", "a search for a step's saddles with the learned potential PET-MAD, 2 runs (106 atoms): 3,270 to 3,757 s each on 16 vCPUs (AMD EPYC).", "rev-vdW-DF2 search for a saddle and its ends in our DFT code, with the learned potential PET-MAD choosing the steps, 2 runs (106 atoms): 1,918 to 3,691 s each on 16 vCPUs (AMD EPYC, Intel Xeon).", "rev-vdW-DF2 relaxation of a slab in our DFT code (90 atoms): 31 s on 16 vCPUs (AMD EPYC).", "rev-vdW-DF2 single point on a slab in our DFT code, with a search for lower electronic states, 3 runs (90 to 106 atoms): 22 to 587 s each on 16 vCPUs (AMD EPYC, Intel Xeon).", "r²SCAN+rVV10 single point on a slab in our DFT code, with a search for lower electronic states, 2 runs (90 to 106 atoms): 209 to 261 s each on 16 vCPUs (AMD EPYC, Intel Xeon).", "optB88-vdW single point on a slab in our DFT code, with a search for lower electronic states, 2 runs (90 to 106 atoms): 84 to 123 s each on 16 vCPUs (AMD EPYC, Intel Xeon).", "RPBE single point on a slab in our DFT code, with a search for lower electronic states, 2 runs (90 to 106 atoms): 100 to 205 s each on 16 vCPUs (Intel Xeon).", "searches for saddles and their ends with a learned potential, and not DFT (106 atoms): 13 s on one shared H100.", "rev-vdW-DF2 force constants of an adsorbate by finite differences in our DFT code, 3 runs (106 atoms): 444 to 900 s each on 16 vCPUs (AMD EPYC, Intel Xeon)."]}